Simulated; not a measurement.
{"formula": "CuSO4·H2O", "space_group": "P-1", "property": "band gap", "method": {"name": "HSE06, without phonons or spin–orbit coupling", "program": "dft", "known_error": "In our tests on nine magnetic oxides of copper, HSE06's gap was always wider than the measured one, by 1.4 eV on average."}, "notes": ["Whether the gap is direct is judged in the zone of the magnetic cell, which is twice as large as the crystal's primitive cell and folds its bands.", "Excitations within a partly filled d shell can absorb light far below this gap.", "The remaining notes are on the crystal's structure and ground state.", "r²SCAN can choose the wrong magnetic order, or give one to a crystal that really has none."], "values": {"band_gap_eV": 4.21, "gap_type": "indirect, but nearly direct", "least_direct_gap_eV": 4.23, "sizes_of_the_largest_moments_within_atomic_spheres_μB": {"Cu": 0.79}}, "structure": {"cell": {"a": 5.002, "b": 5.213, "c": 7.647, "alpha": 110.36, "beta": 107.89, "gamma": 87.95}, "sites": [["Cu", "1a", 0, 0, 0], ["Cu", "1h", 0.5, 0.5, 0.5], ["H", "2i", 0.006, 0.451, 0.6746], ["H", "2i", 0.1915, 0.58, 0.2111], ["S", "2i", 0.3879, 0.0796, 0.7611], ["O", "2i", 0.1493, 0.4635, 0.2787], ["O", "2i", 0.254, 0.1778, 0.918], ["O", "2i", 0.2792, 0.211, 0.6156], ["O", "2i", 0.301, 0.8394, 0.1487], ["O", "2i", 0.338, 0.7768, 0.6746]], "relaxed_in": "r²SCAN", "starting_structure": "a measured one from the Crystallography Open Database"}, "ground_state": {"method": "r²SCAN", "program": "dft", "energy_above_hull_meV_per_atom": 0, "band_gap_eV": 1.6, "magnetic_order": "antiferromagnetic"}, "run_times": {"this_property": ["HSE06 single point with band energies (36 atoms, 24 k-points, bands at 5 k-points, spin-polarised): 83 s on 16 vCPUs (AMD EPYC)."]}}